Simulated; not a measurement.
{"material": "amorphous Sn₇₁Ga₂₁In₈ oxide", "family": "amorphous oxide semiconductors", "design": {"base": "Sn", "second": "Ga", "second_percent": 21, "third": "In", "third_percent": 8, "fourth": null, "fourth_percent": 0}, "nominal_atomic_percent": {"Ga": 7.36, "In": 2.8, "O": 64.97, "Sn": 24.87}, "method": "The learned potential PET-MAD-S 1.6 cooled 6 melts of about 99 atoms (starting temperature 3400 to 3700 K) at 74 to 81 K/ps, with its pressure corrected to DFT's, to 45% of their starting temperature, and then to 300 K in a few ps. r²SCAN+rVV10 then relaxed each glass's atoms and volume at 0 K. Springs kept the hot anions from pairing. So fast a quench leaves more disorder than a real glass has, and the composition may really crystallise or unmix. VASP then calculated the cells in r²SCAN+rVV10 at one k-point, without spin. A cell counts as relaxed if no force is over 0.15 eV/Å. A learned potential proposes how the ions follow a strain or a field, and directions in which it slides are pinned. That can leave one cell's modulus a fifth too high. The moduli are Voigt's averages, an upper bound. Neighbours are counted within 1.32 times the cation's usual distance to its three nearest anions, and their means are over the cations. The mean bond length averages each kind of bond's median. The formation energy is from the elements' crystals and molecules, whose runs had their own cutoff and k-meshes, with no correction. The electrons' responses are plain r²SCAN's. ε∞ is from our DFT code, by perturbation theory on a 3×3×3 mesh, with the cells as VASP had relaxed them. The ions' part of κ is VASP's, with Born charges from a finite field at one k-point. The spectrum is VASP's, of independent electrons on a 3×3×3 mesh, with the empty bands raised by HSE06's shift. Tauc's line is fitted where α is 30,000 to 200,000 per cm, and no gap is given where it ends well below the cells' lowest transitions. The index is at 633 nm, from our DFT code's ε∞, with that spectrum's dispersion.", "check_against_measurements": {"summary": "Against measurements on dense films and bulk glasses of oxides and oxynitrides, this method's mean error, and its root-mean-square error in a change, were: density 1% low and 5% (45 cases); Young's modulus 18% low and 21% (29 cases); index 1% high and 3% (34 cases); dielectric constant κ 3% low and 37% (76 cases); Tauc gap 13% low and 23% (31 cases, and 1 with no value). Over amorphous materials of all sorts, they were 1% high and 2% for 50 bond lengths, and 1% high and 13% for 53 coordination numbers. No formation energy or thermal conductivity was compared. Those cases had ε∞ from VASP's finite field at one k-point, so the index and κ with our DFT code's ε∞ haven't been compared with measurements.", "properties": {"density": {"bar": "met", "least_change_taken_as_resolved": "12%"}, "Young's modulus": {"bar": "missed, with an error in a change of 21% (23% among films), against a bar of 11% and 64% for predicting no change", "least_change_taken_as_resolved": "26%"}, "refractive index": {"bar": "missed, with an error in a change of 4.1% among films, against a bar of 3.5% and 19% for predicting no change", "least_change_taken_as_resolved": "7%"}, "dielectric constant κ": {"bar": "missed, with an error in a change of 37% (45% among films), against a bar of 15% and 90% for predicting no change", "least_change_taken_as_resolved": "57%"}, "mean bond length": {"bar": "missed, with an error in a change of 2.7% among films, against a bar of 2% and 22% for predicting no change", "least_change_taken_as_resolved": "4%"}, "mean coordination number": {"bar": "missed, with an error in a change of 13% (15% among films), against a bar of 10% and 69% for predicting no change", "least_change_taken_as_resolved": "17%"}}}, "density_g_per_cm3": {"mean": 6.414, "standard_error": 0.049, "cells": 6}, "youngs_modulus_gpa": {"mean": 129.582, "standard_error": 3.17, "cells": 6}, "refractive_index": {"mean": 2.115, "standard_error": 0.01, "cells": 4}, "static_dielectric_constant": {"mean": 14.006, "standard_error": 0.245, "cells": 4}, "mean_coordination": {"mean": 5.678, "standard_error": 0.058, "cells": 6}, "mean_bond_length_angstrom": {"mean": 2.049, "standard_error": 0.002, "cells": 6}, "formation_energy_ev_per_atom": {"mean": -1.793, "standard_error": 0.005, "cells": 6}, "reuss_lower_bound_on_youngs_modulus_gpa": 117.945, "neighbours": {"Ga": {"O": {"number": 4.884, "median_distance_angstrom": 1.907}}, "In": {"O": {"number": 5.706, "median_distance_angstrom": 2.155}}, "O": {"Ga": {"number": 0.544, "median_distance_angstrom": 1.907}, "In": {"number": 0.251, "median_distance_angstrom": 2.155}, "Sn": {"number": 2.264, "median_distance_angstrom": 2.071}}, "Sn": {"O": {"number": 5.905, "median_distance_angstrom": 2.071}}}, "notes_on_the_results": {"remarks": ["HSE06's highest filled and lowest empty levels at Γ, which may be a defect's, lie 1.94, 2.28, 2.14, 2.36 eV apart in the cells. It puts the six levels on each side of the gap 1.12 eV further apart, on average, than r²SCAN does.", "No Tauc gap is given, since the fitted line ends below the cells' lowest transitions.", "The cells' own indices are 2.111, 2.088, 2.126, 2.133, and those cells' mean density is 6.400 g/cm³."]}, "run_times": ["melt and quench on the learned potential PET-MAD-S 1.6, 6 runs (97 to 100 atoms): 8,906 to 14,450 s each on 4 vCPUs (AMD EPYC).", "r²SCAN response to a field in our DFT code, 4 runs (97 to 100 atoms): 24 to 29 s each on one H100."]}